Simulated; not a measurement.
{"formula": "CrCoP2", "space_group": "Pmn2_1", "property": "plasma frequency and Fermi velocity", "method": {"name": "r²SCAN", "program": "The DFT code and BoltzTraP2 26.3.1", "known_error": "In our tests on 28 metals, its plasma frequencies missed the measured ones by 13% in the median and were mostly too high, most of all in the magnets Fe and FeSn, at 1.7 and 2.6 times the measured."}, "notes": ["BoltzTraP2 interpolated the bands from 340 irreducible k-points. The sums over the Fermi surface are at 300 K, without spin–orbit coupling. The plasma frequency is Drude's, unscreened. All electrons are taken to have one mean free path λ, which isn't calculated. Correlations that make electrons heavier are left out.", "These are the figures of the magnetic order that is given, and can change much with that order.", "The remaining notes are on the crystal's structure and ground state.", "r²SCAN puts the magnetic metals Cr, Fe and Co too low in energy beside many of their compounds, so one that has been made can seem unstable, most of all where that element is among its competing phases.", "r²SCAN can give a metal moments that are too large, or that the real one lacks, and can choose the wrong order."], "caution": "The crystal's structure or ground state is in some doubt; see the notes after the results.", "values": {"plasma_frequency_eV": 2.87, "rms_fermi_velocity_1e5_m_per_s": 3.35, "resistivity_times_mean_free_path_1e-16_ohm_m2": 21.6, "lowest_plasma_frequency_eV": 2.35, "highest_plasma_frequency_eV": 3.44, "resistivity_times_mean_free_path_along_best_axis_1e-16_ohm_m2": 15.4, "resistivity_times_mean_free_path_along_worst_axis_1e-16_ohm_m2": 32.5, "spin_polarisation_of_current_percent": 23}, "structure": {"cell": {"a": 3.321, "b": 5.146, "c": 5.78}, "sites": [["Cr", "2a", 0, 0.2431, 0], ["Co", "2a", 0, 0.751, 0.0967], ["P", "2a", 0, 0.0684, 0.3776], ["P", "2a", 0, 0.5487, 0.7211]], "relaxed_in": "r²SCAN", "starting_structure": "a calculated one from the Open Quantum Materials Database"}, "ground_state": {"method": "r²SCAN", "program": "dft", "energy_above_hull_meV_per_atom": 47, "magnetic_order": "ferromagnetic", "kind_of_order_is_decided_in_this_method": false}, "notes_on_the_results": {"notes": ["The plasma frequency is 3.44 eV along a, 2.71 along c and 2.35 along b, with a root mean square of 2.87.", "The resistivity times λ is 15.4 × 10⁻¹⁶ Ω m² along a, 23.3 along c and 32.5 along b, with a harmonic mean of 21.6.", "The mean plasma frequency is 2.25 eV for the majority spin and 1.78 eV for the minority spin, which add in squares. In these sums the two spins have 0.10 and 0.25 states per eV and atom, with root-mean-square velocities of 4.99 and 2.44 × 10⁵ m/s. With one relaxation time, the current's spin polarisation is 23%, in favour of the majority spin.", "The remaining notes are on the crystal's structure and ground state.", "Another structure of this formula, one built by analogy with a form of MnCoP₂, in space group Pmc2_1, lies 14 meV per atom below the crystal.", "The magnetic order is undecided, since the lowest states are too close to rank with confidence."]}, "run_times": {"this_property": ["r²SCAN single point with band energies, 3 runs (8 atoms, 840 k-points, spin-polarised): from 15 s (bands at 320 k-points) to 35 s (bands at 340 k-points) on 16 vCPUs, summing to 78 s.", "BoltzTraP2, band interpolation and Boltzmann transport, 2 runs (8 atoms, 7 bands): 6 s (140 irreducible k-points) and 6 s (340 irreducible k-points) on 4 vCPUs (AMD EPYC).", "Together these used 22 vCPU-minutes."]}}